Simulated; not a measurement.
{"formula": "Tm2Si2O7", "space_group": "C2/m", "property": "Seebeck coefficient against doping and temperature", "of": {"carriers": "electrons"}, "method": {"name": "Boltzmann equation at a constant relaxation time, on r²SCAN's bands with spin–orbit coupling", "program": "VASP 6.6.1 and BoltzTraP2 26.3.1", "known_error": "In our only tests with gaps over 1 eV in r²SCAN, on three oxides and TiCoSb, whose gaps reach 2.2 eV, it fell short of all 14 measured coefficients, typically by a third."}, "notes": ["The bands are VASP's, with its own PAW files, since our DFT code can't give spin–orbit coupling with the PAW files that we made to hold 4f in the core. So their gap without the coupling can differ from the ground state's.", "BoltzTraP2 interpolated the bands from 185 k-points that symmetry leaves distinct, and misses further points near the edges by about 1 meV.", "Each mass is that of one parabolic band with as many electrons and the same conductivity or Seebeck coefficient.", "The values without an axis are for grains of all orientations side by side. In so low a symmetry the axes are the conductivity's principal ones, which are found anew at each doping and temperature.", "While one sign of carrier conducts, the coefficient depends on how the relaxation time changes with energy, and not on its length. The second set of values has scattering in proportion to the density of states, which in doped crystals missed measurements by more, nearly always falling short, and sometimes had the wrong sign.", "The highest power factor is sought among the dopings of 10¹⁷ to 10²¹ per cm³ that give the coefficient the carriers' own sign, and leave the Fermi level within 0.5 eV of the gap.", "Doping only moves the Fermi level in the static crystal's bands, which is crude at 10²¹ per cm³. Phonon drag and polarons are left out, and whether the crystal can be so doped or so heated isn't calculated.", "The remaining notes are on the crystal's structure and ground state.", "Tm is calculated as trivalent, with its 4f electrons held in the core, so their moment and levels are left out. Its PAW file is pslibrary's, regenerated with an added f projector that was set by agreement with VASP.", "Tm's empty 4f level may really lie below the conduction band, and narrow the gap.", "The gap in r²SCAN is usually too narrow, unless a real 4f level lies inside it."], "caution": "Some of these results are doubtful; see the notes after them.", "values": {"net_doping_per_cm3": [1e+18, 1e+19, 1e+20, 1e+21], "seebeck_coefficient_microvolt_per_K": {"300 K": [-404, -213, -69, null], "600 K": [-494, -299, -125, null], "900 K": [-548, -351, -167, null]}, "seebeck_coefficient_with_scattering_by_density_of_states_microvolt_per_K": {"300 K": [-354, -170, -43, null], "600 K": [-444, -251, -86, null], "900 K": [-496, -300, -121, null]}, "seebeck_coefficient_by_axis_microvolt_per_K": {"best conducting": {"300 K": [-404, -213, -69, null], "600 K": [-494, -299, -125, null], "900 K": [-548, -352, -169, null]}, "second": {"300 K": [-404, -214, -69, null], "600 K": [-495, -300, -126, null], "900 K": [-550, -353, -168, null]}, "third": {"300 K": [-403, -213, -68, null], "600 K": [-493, -298, -123, null], "900 K": [-546, -349, -164, null]}}, "conductivity_over_relaxation_time_1e18_per_ohm_m_s": {"300 K": [0.055, 0.55, 5.3, null], "600 K": [0.054, 0.53, 5.1, null], "900 K": [0.052, 0.51, 5.0, null]}, "conductivity_over_relaxation_time_by_axis_1e18_per_ohm_m_s": {"best conducting": {"300 K": [0.059, 0.58, 5.6, null], "600 K": [0.057, 0.57, 5.4, null], "900 K": [0.055, 0.55, 5.3, null]}, "second": {"300 K": [0.055, 0.55, 5.3, null], "600 K": [0.053, 0.53, 5.2, null], "900 K": [0.052, 0.52, 5.0, null]}, "third": {"300 K": [0.053, 0.52, 4.9, null], "600 K": [0.051, 0.5, 4.8, null], "900 K": [0.048, 0.48, 4.6, null]}}, "fermi_level_above_the_conduction_band_bottom_eV": {"300 K": [-0.06, 0.01, 0.15, null], "600 K": [-0.17, -0.04, 0.13, null], "900 K": [-0.3, -0.12, 0.11, null]}, "conductivity_mass_in_electron_masses": {"300 K": [0.51, 0.51, 0.54, null], "600 K": [0.53, 0.53, 0.55, null], "900 K": [0.55, 0.55, 0.57, null]}, "seebeck_mass_in_electron_masses": {"300 K": [0.5, 0.5, 0.51, null], "600 K": [0.5, 0.5, 0.51, null], "900 K": [0.51, 0.51, 0.52, null]}, "highest_power_factor_over_relaxation_time_1e10_W_per_m_K2_s": {"300 K": 2.9, "600 K": 8.0, "900 K": 14}, "doping_at_that_power_factor_per_cm3": {"300 K": 3e+19, "600 K": 9e+19, "900 K": 2e+20}, "seebeck_coefficient_at_that_power_factor_microvolt_per_K": {"300 K": -130, "600 K": -134, "900 K": -138}, "gap_of_these_bands_eV": 5.49}, "structure": {"cell": {"a": 6.773, "b": 8.844, "c": 4.718, "beta": 102.02}, "sites": [["Tm", "4g", 0, 0.3073, 0], ["Si", "4i", 0.2201, 0, 0.4117], ["O", "2c", 0, 0, 0.5], ["O", "4i", 0.384, 0, 0.7162], ["O", "8j", 0.2366, 0.1513, 0.2199]], "relaxed_in": "r²SCAN", "starting_structure": "a measured one from the Crystallography Open Database"}, "ground_state": {"method": "r²SCAN", "program": "our DFT code", "energy_above_hull_meV_per_atom": 0, "magnetic_order_without_4f_moments": "none"}, "notes_on_the_results": {"notes": ["The bands have a gap of 5.49 eV, against a gap of 5.49 eV without spin–orbit coupling. The 4f electrons of Tm are held in the core. That leaves out their moments, which would scatter the carriers, and their levels, which may lie in the gap and trap them.", "Within 0.3 eV of their bottom, the conduction bands have minima at Γ (one valley).", "A null Seebeck coefficient at one doping is where the Fermi level would lie over 0.5 eV beyond the gap, which wasn't calculated."]}, "run_times": {"this_property": ["VASP, r²SCAN single point, 2 runs (11 atoms): 43 s (36 k-points, light settings) and 2.6 min (160 k-points) on 4 vCPUs (AMD EPYC).", "VASP, r²SCAN single point with band energies (11 atoms, 75 k-points, bands at 119 k-points): 5.2 min on 4 vCPUs (AMD EPYC).", "VASP, r²SCAN+SOC single point with band energies, 3 runs (11 atoms, 75 k-points): from 6.8 min (bands at 40 k-points) to 8.3 min (bands at 80 k-points) on 16 vCPUs, summing to 23 min.", "BoltzTraP2, band interpolation and Boltzmann transport (11 atoms, 9 bands, 185 irreducible k-points): 10 s on 4 vCPUs (AMD EPYC).", "BoltzTraP2, band interpolation and search for valleys (11 atoms, 9 bands, 185 irreducible k-points): 4 s on 4 vCPUs (AMD EPYC).", "Together these used 6.8 vCPU-hours."]}}